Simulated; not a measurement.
{"formula": "Sc4MgO", "space_group": "C2/c", "property": "magnetic moments under pressure", "method": {"name": "r²SCAN, from cells of slightly less and more volume with the shape and atoms relaxed, at 0 K", "program": "dft", "known_error": "In our tests of r²SCAN on three strongly magnetic metals, the net moment's fall with pressure was within 12% of the measured one in two of them, but three times too small in YFe₂, and in 29 crystals whose d ln m/d ln V was 1 or more, another meta-GGA found no magnetic order in half, and typically differed by a factor of two in the rest."}, "caution": "The crystal's structure or ground state is in some doubt; see the notes after the results.", "structure": {"cell": {"a": 14.339, "b": 5.546, "c": 6.218, "beta": 104.82}, "sites": [["Sc", "8f", 0.1066, 0.0739, 0.9415], ["Sc", "8f", 0.2039, 0.4322, 0.6688], ["Mg", "4e", 0, 0.4179, 0.25], ["O", "4c", 0.25, 0.25, 0]], "relaxed_in": "r²SCAN", "starting_structure": "a calculated one from the Alexandria database"}, "values": {"log_moment_slope_with_log_volume": -0.25, "hydrostatic_bulk_modulus_GPa": 66.3}, "ground_state": {"method": "r²SCAN", "program": "dft", "energy_above_hull_meV_per_atom": 67, "magnetic_order": "ferromagnetic", "kind_of_order_is_decided_in_this_method": false}, "notes_on_the_results": {"notes": ["With 2% less and more volume (steps of 0.02 in ln V), and the shape and atoms relaxed, in the same magnetic order, the pressure changes by +1.38 and −1.27 GPa, which is a bulk modulus of 66.3 GPa. Each 1% of volume changes a by 0.38%, b by 0.26% and c by 0.33%, and the angles too.", "The integral of the spin density's size, which is 0.32 μB per atom, changes by +0.55% when squeezed and by −0.45% when stretched, so d ln m/d ln V is −0.25. The net moment changes by +0.013 and −0.012 μB per formula unit.", "The remaining notes are on the crystal's structure and ground state.", "The magnetic order is undecided, since the lowest states are too close to rank with confidence. DFT often gives a metal weak moments that the real one lacks, so this one's may not be real."]}, "run_times": {"this_property": ["r²SCAN relaxation in a fixed cell, 9 runs (12 atoms, 405 k-points, spin-polarised): from 66 s (2 steps) to 2.8 min (4 steps) on 16 vCPUs, summing to 14 min."]}}